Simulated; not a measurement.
{"fragment": "CCHCHC(C)CCHO", "formula": "C7H3O", "face": "Ru(0001)", "about": "Part of a network of reactions for the thermal atomic layer deposition of Ru on itself. The slab was cut from the crystal at rev-vdW-DF2's lattice (a = 2.711, c = 4.276 Å), and is 6.4 Å thick, with its lowest 50% of atoms held. In rev-vdW-DF2's tests of this slab with Cl, CO and an adatom, a finer k-mesh than the energies' moved an energy of adsorption by up to 0.01 eV (0.5%), a wider cell (where the site was the same) by 0.01 eV (0.6%), and more held layers by 0.07 eV (3.3%), where the percentages are of those energies' mean size.", "method": "Plane-wave PAW DFT. rev-vdW-DF2 made the structures and vibrations, from starts that learned potentials proposed, and r²SCAN+rVV10, optB88-vdW and RPBE are single points on those structures. optB88-vdW is close kin to rev-vdW-DF2, so their agreement shows little, and RPBE has no dispersion, so it binds large fragments too weakly. A star marks what is adsorbed. Each fragment is alone in its cell on a clean face, where a film that grows is crowded and rough. Energies are electronic, with no zero-point energy unless they say so. The slab is Ru64, with its lowest 32 atoms held, in a cell of 1.02 nm² by 22.5 Å, with a dipole correction. Its k-mesh is 2×2 shifted for structures and 3×3 shifted for energies, which are extrapolated from a Gaussian smearing of 0.2 eV. Each energy had a search for lower electronic states. rev-vdW-DF2's also tested for a magnet, and the other methods have spin only where it found one. Free molecules and solids were relaxed in rev-vdW-DF2 too, in cells and meshes of their own, and each method has one cutoff for them and the slab. Atoms count as bonded within 1.22 times the sum of their covalent radii plus 0.1 Å, and hollows of different stacking aren't told apart. Wavenumbers are with the slab held still, so by the reduced mass the stretch of a bond to one of its atoms is too low, by up to about half where that atom is much the lighter.", "search": "The learned potential PET-MAD relaxed 112 starts, which were made by docking it at random sites. It then tried 96 changes to the lowest. Another learned potential relaxed 144 more starts. DFT relaxed 5 of the proposed structures.", "known_errors": ["Against 9 binding energies of H, O and small molecules on Ru, Rh and Ir, derived from measurements, the mean absolute error was 0.33 eV (29% of the mean size) in rev-vdW-DF2, 0.49 (43%) in r²SCAN+rVV10, 0.33 (29%) in optB88-vdW and 0.29 (25%) in RPBE. In rev-vdW-DF2, all of them were too strong. RPBE's error is mostly that of NH₃ and two alkanes, which it binds too weakly or not at all. In rev-vdW-DF2, 7 differences between them of over 0.2 eV (0.61 on average) were 25% off, and 100% had the right sign. So rev-vdW-DF2 missed our pass mark (0.2 eV and 25%, with differences under 50% off and 85% right in sign). Trends between faces are barely tested. No measured case had a halogen, a precursor or a large ligand, or was on Mo or a compound.", "A random 75 early fragments were searched again, about three times as hard and from another seed. In rev-vdW-DF2 that found a state over 0.1 eV lower (3% of a mean formation energy) in 6 of them, by at most 0.8 eV. The larger ones among them had had about 50 to 65 starts on PET-MAD, where later ones have 112."], "first_starts_that_became_something_else_on_PET-MAD": {"cyclo[C(C)C(CHO)CCHCH]*": 11, "cyclo[C(CCHO)CCCHCH]*": 2, "CCHCHCC(C)CHO*": 2, "CCHCHCCCCHO*": 2, "others": 5}, "formation_energy_eV": {"reaction": "7 CH4(g) + H2O(g) → CCHCHC(C)CCHO* + 13.5 H2(g)", "rev-vdW-DF2": 7.37, "r²SCAN+rVV10": 8.27, "optB88-vdW": 7.56, "RPBE": 10.17, "range": "2.80 eV, 34% of their mean size (0.90 eV without RPBE)", "signs": "agree"}, "in_rev-vdW-DF2": {"bonded": "C to 3 Ru (×2); C to 1 Ru (×3); C to 2 Ru; O to 1 Ru", "bonds_to_the_slab_Å": {"C1–Ru(s)": [2.01, 2.02, 2.09], "C2–Ru(s)": [2.24], "C4–Ru(s)": [2.34], "C6–Ru(s)": [2.21], "C7–Ru(s)": [1.96, 2.08, 2.21], "C8–Ru(s)": [2.07, 2.15], "O11–Ru(s)": [2.11]}, "own_bonds_Å": {"C1–C2": 1.43, "C2–C4": 1.47, "C4–C6": 1.44, "C6–C7": 1.45, "C6–C8": 1.48, "C8–C9": 1.41, "C9–O11": 1.28}, "bader_charge_e": -1.59, "bader_charges_e": {"C1": -0.49, "C2": -0.09, "C4": -0.09, "C6": -0.03, "C7": -0.5, "C8": -0.28, "C9": 0.77, "O11": -1.07}, "work_function_eV": {"clean": 5.3, "with_it": 4.69}, "d_band_centre_of_the_bonded_atoms_when_clean_eV": -1.46, "largest_move_of_a_slab_atom_Å": 0.13, "wavenumbers_cm-1": "77 180 218 240 278 312 322 355 442 464 476 494 516 538 597 624 737 763 824 892 912 989 1121 1155 1185 1261 1280 1311 1353 1422 2939 3042 3070", "poses_and_their_eV_above_it_on_the_structures_mesh": [["C to 3 Ru (×2); C to 1 Ru (×3); C to 2 Ru; O to 2 Ru", -0.01], ["C to 3 Ru (×2); C to 1 Ru (×3); C to 2 Ru; O to 1 Ru", 0.0], ["C to 3 Ru (×2); C to 1 Ru (×2); C to 2 Ru; O to 1 Ru", 0.05], ["C to 3 Ru (×2); C to 1 Ru; C to 2 Ru; O to 1 Ru", 0.1], ["C to 3 Ru (×2); C to 1 Ru (×2); C to 2 Ru; O to 1 Ru", 0.19]], "structure_Å": "C1 0.00 0.00 1.30; C2 -0.77 -0.85 2.16; H3 -1.53 -0.43 2.83; C4 -0.44 -2.28 2.27; H5 -1.16 -2.93 2.77; C6 0.90 -2.76 2.05; C7 1.22 -4.02 1.42; C8 2.03 -1.86 1.73; C9 3.14 -1.57 2.55; H10 3.21 -1.96 3.58; O11 4.11 -0.84 2.14; Ru(s) -1.44 -0.80 0.02; Ru(s) -0.05 1.62 0.12; Ru(s) 1.42 -0.77 0.08; Ru(s) -0.10 -3.10 0.11; Ru(s) 1.33 -5.47 0.10; Ru(s) 2.73 -3.09 0.11; Ru(s) 4.07 -0.73 0.03"}, "run_times": ["a search for a fragment's poses with the learned potential PET-MAD (75 atoms): 723 s on 16 vCPUs (AMD EPYC).", "relaxations with a learned potential, and not DFT (75 atoms): 9 s on one shared H100.", "rev-vdW-DF2 relaxation of a slab, 6 runs (64 to 75 atoms): 29 to 154 s each on 16 vCPUs (AMD EPYC).", "rev-vdW-DF2 single point on a slab, with a search for lower electronic states, 4 runs (64 to 75 atoms): 16 to 373 s each on 16 vCPUs (AMD EPYC).", "r²SCAN+rVV10 single point on a slab, with a search for lower electronic states, 2 runs (64 to 75 atoms): 130 to 195 s each on 16 vCPUs (AMD EPYC, Intel Xeon).", "optB88-vdW single point on a slab, with a search for lower electronic states, 2 runs (64 to 75 atoms): 32 to 67 s each on 16 vCPUs (AMD EPYC).", "RPBE single point on a slab, with a search for lower electronic states, 2 runs (64 to 75 atoms): 24 to 60 s each on 16 vCPUs (AMD EPYC).", "rev-vdW-DF2 force constants of an adsorbate by finite differences in the DFT code, 2 runs (75 atoms): 619 to 670 s each on 16 vCPUs (AMD EPYC)."]}